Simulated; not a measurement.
{"formula": "TaAl3", "space_group": "I4/mmm", "property": "relaxed structure and ground state", "method": {"name": "vdW-DF2", "program": "VASP 6.6.1", "in_general": "The crystal is relaxed with density functional theory in VASP, a plane-wave PAW code, using vdW-DF2, a nonlocal van der Waals functional, with spin. DFT starts from a learned potential's guess (PET-MAD or PET-OMat) where that lies near the starting structure, and from the starting structure too where the guess goes far. A few collinear magnetic orders are tried wherever a moment survives, and the relaxation keeps the starting symmetry unless such an order lowers it. All this is at 0 K, for perfectly ordered crystals, without zero-point energy, spin–orbit coupling or a Hubbard U. VASP gives the energies, forces and stresses, and our own optimiser moves the atoms and the cell, with the stress corrected for the finite cutoff."}, "structure": {"cell": {"a": 3.895, "c": 8.674}, "sites": [["Ta", "2a", 0, 0, 0], ["Al", "2b", 0, 0, 0.5], ["Al", "4d", 0, 0.5, 0.25]], "relaxed_in": "vdW-DF2", "starting_structure": "a measured one from the Crystallography Open Database", "before_relaxation": {"space_group": "I4/mmm", "cell": {"a": 3.841, "c": 8.54}, "sites": [["Ta", "2a", 0, 0, 0], ["Al", "2b", 0, 0, 0.5], ["Al", "4d", 0, 0.5, 0.25]]}}, "values": {"volume_Å3_per_atom": 16.45, "density_g_per_cm3": 6.61, "formation_energy_eV_per_atom": -0.316, "band_gap_eV": 0.0, "magnetic_order": "none"}, "measured": ["Measured at an unlisted temperature: a = 3.841 Å and c = 8.540 Å (Condron et al., Inorganic Chemistry, 2003; COD 4312726). The relaxed volume is 4.5% larger."], "notes_on_the_results": {"notes": ["Relaxed TaAl₃: space group I4/mmm, 4 atoms in the primitive cell, 16.45 Å³ per atom, 6.61 g/cm³", "Neighbours: Ta has 12 Al (4 at 2.75 and 8 at 2.91 Å) [cuboctahedron]. Al1 has 4 Ta at 2.75 Å and 8 Al at 2.91 Å [cuboctahedron]. Al2 has 8 Al (4 at 2.75 and 4 at 2.91 Å) and 4 Ta at 2.91 Å [cuboctahedron]. The shortest Ta–Ta distance is 3.89 Å.", "Formation energy: −0.316 eV per atom, from bcc Ta (space group Im-3m) and fcc Al (space group Fm-3m).", "Magnetism: no moments survive from a start with parallel spins.", "Band gap (vdW-DF2): none, as the valence and conduction bands overlap, by at least 0.43 eV. The density of states at the Fermi level, averaged over about 0.1 eV, is 0.18 per eV per atom."]}, "run_times": {"this_calculation": ["VASP, vdW-DF2 single point (4 atoms, 75 k-points, spin-polarised, light settings): 14 s on 16 vCPUs (AMD EPYC).", "The learned potential PET-OMat, finite-difference Hessian to precondition DFT's relaxation, 2 runs (4 atoms): 7 s each on 4 vCPUs (Intel Xeon).", "VASP, vdW-DF2 relaxation, 2 runs (4 atoms): 48 s (288 k-points, 4 steps) and 70 s (1,600 k-points, 3 steps) on 16 vCPUs.", "VASP, vdW-DF2 single point with band energies (4 atoms, 800 k-points, bands at 754 k-points): 64 s on 16 vCPUs (AMD EPYC).", "Together these used 53 vCPU-minutes."]}}